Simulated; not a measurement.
{"formula": "Li2NbF6", "space_group": "P-31m", "property": "a calculation that gave no result", "of": {"calculation": "spin-polarised G₀W₀", "settings": {"start": "r²SCAN"}}, "method": {"name": "spin-polarised G₀W₀, for the crystal as relaxed in r²SCAN", "program": "VASP 6.6.1"}, "notes": ["The remaining notes are on the crystal's structure and ground state.", "r²SCAN can choose the wrong magnetic order, or give one to a crystal that really has none."], "caution": "The crystal's structure or ground state is in some doubt; see the notes after the results.", "structure": {"cell": {"a": 4.914, "c": 4.628}, "sites": [["Li", "2c", "1/3", "2/3", 0], ["Nb", "1b", 0, 0, 0.5], ["F", "6k", 0.3251, 0, 0.2429]], "relaxed_in": "r²SCAN", "starting_structure": "a measured one from the Crystallography Open Database"}, "ground_state": {"method": "r²SCAN", "program": "our DFT code", "energy_above_hull_meV_per_atom": 2, "magnetic_order": "antiferromagnetic", "kind_of_order_is_decided_in_this_method": false}, "notes_on_the_results": {"notes": ["In so large a cell the basis's effect is found with parallel spins, and with those r²SCAN+U left no gap.", "The remaining notes are on the crystal's structure and ground state.", "The magnetic order is undecided, since the lowest states are too close to rank with confidence.", "In its magnetic order, a distortion strains the crystal by up to 1.5% and shifts atoms by up to 0.02 Å, which is averaged out in the structure that is given.", "Without a U, the gap in r²SCAN of a compound with moments on an open d shell can be several times too narrow."]}, "run_times": {"this_calculation": ["VASP, ground state for G₀W₀, unfinished, 2 runs (9 atoms, 3 k-points): 34 to 68 s each on 16 vCPUs."]}}